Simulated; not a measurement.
{"formula": "Eu2Rh3Ga9", "space_group": "Cmcm", "property": "Bader charges", "method": {"name": "r²SCAN, with Bader's analysis of the density", "program": "our DFT code", "known_error": "In our tests on over 100 crystals, our DFT code's and VASP's mean charges of an element differed by 0.01 e in the median, and by about 0.3 e at most, in perchlorates, where our DFT code's match a calculation with all the electrons."}, "notes": ["Sites are numbered by element in the order of the structure's list, and are given only where an element's atoms differ by 0.05 e or more.", "A Bader charge is not an oxidation state: in a salt it's usually smaller, and in an alloy it also counts how the atoms share the space.", "Our own script averages the atoms' charges, and gives any maximum of the density on a bond between two like atoms of a non-metal or metalloid to those atoms.", "Electrons between the atoms, as in an electride, count as an atom's unless the density has a maximum there.", "The remaining notes are on the crystal's structure and ground state.", "r²SCAN puts Eu's filled 4f levels too high, which narrows the gap of a compound of divalent Eu or closes it, and its volume can be 5% too small. It also binds trivalent Eu too weakly, by about 0.6 eV for each Eu atom beyond its usual error, in our test against measurement.", "r²SCAN can choose the wrong magnetic order in a metal."], "structure": {"cell": {"a": 12.978, "b": 7.564, "c": 9.735}, "sites": [["Eu", "8g", 0.1648, 0.1665, 0.25], ["Rh", "4a", 0, 0, 0], ["Rh", "8e", 0.3292, 0, 0], ["Ga", "4c", 0, 0.8705, 0.25], ["Ga", "8f", 0, 0.3371, 0.0604], ["Ga", "8g", 0.1037, 0.5604, 0.25], ["Ga", "16h", 0.1645, 0.1701, 0.5728]], "relaxed_in": "r²SCAN", "starting_structure": "a calculated one from the Materials Project"}, "values": {"mean_charges_e": {"Eu": 1.26, "Rh": -1.02, "Ga": 0.06}, "charges_of_unlike_sites_e": {"Ga1": -0.03, "Ga2": 0.15, "Ga3": -0.02, "Ga4": 0.08}, "mean_basin_volumes_Å3": {"Eu": 18.2, "Rh": 19.9, "Ga": 15.9}}, "ground_state": {"method": "r²SCAN", "program": "our DFT code", "energy_above_hull_meV_per_atom": 0, "magnetic_order": "antiferromagnetic"}, "run_times": {"this_property": ["Our DFT code, r²SCAN single point with Bader charges (28 atoms, 192 k-points, spin-polarised): 5.3 min on 16 vCPUs (AMD EPYC)."]}}